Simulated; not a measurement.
{"formula": "Ag2InGaS4", "space_group": "I-4", "property": "point defect", "of": {"defect": "Sn on In's site"}, "method": {"name": "HSE06 supercell at one k-point, with the atoms held where r²SCAN left them after a search in PBEsol, and corrected for its size", "program": "VASP 6.6.1, with our DFT code for the band gap and the permittivities, and pydefect 0.10.1 for the correction", "known_error": "Twenty donors' levels were 0.13 eV from measured ones on average, but the eight deeper than 0.1 eV were 0.3 off and the worst 1.2."}, "notes": ["Charges from +1 to −1 were calculated, in a supercell of 48 atoms whose images lie 10.7 Å apart. There, at one mean-value k-point, away from Γ, VASP relaxed ten defect structures with PBEsol, and then, with r²SCAN, the best at each charge that the defect held. A relaxation stops, often at its first step in the second functional, once it is predicted to gain under 4 meV more in the first or 8 meV in the second, and that gain is counted. One that runs out of steps may have up to 50 meV left. The size correction (after Kumagai and Oba) uses a static permittivity of 9.3 to 9.5 by axis.", "Only the nearest neighbours are listed, so longer bonds may be left out.", "The remaining notes are on the crystal's structure and ground state.", "r²SCAN puts Cu's and Ag's filled d levels too high, so such a compound's gap is typically 0.6 to 1.1 eV too narrow, and can close."], "caution": "Some of these results are doubtful; see the notes after them.", "values": {"host_band_gap_eV": 1.83, "stable_charges": [1, 0], "further_charges_may_be_stable": true, "transition_levels": [{"charges": "+1/0", "above_valence_band_eV": null, "below_conduction_band_eV": null}]}, "structure": {"cell": {"a": 5.823, "c": 10.873}, "sites": [["Ag", "2a", 0, 0, 0], ["Ag", "2c", 0, 0.5, 0.25], ["In", "2b", 0, 0, 0.5], ["Ga", "2d", 0, 0.5, 0.75], ["S", "8g", 0.2244, 0.2653, 0.6316]], "relaxed_in": "r²SCAN", "starting_structure": "a calculated one from the Materials Project"}, "ground_state": {"method": "r²SCAN", "program": "our DFT code", "energy_above_hull_meV_per_atom": 0, "magnetic_order": "none"}, "notes_on_the_results": {"notes": ["VASP then ran HSE06 on four of the defect's structures and on the perfect cell, with the atoms held. Those are the states that were stable in r²SCAN or might become so, and the hybrid hasn't tested any other charge. The valence-band top is the perfect cell's highest level, moved by r²SCAN's step from its k-point to the true top, and the gap of 1.8 eV is HSE06's by our DFT code.", "As the Fermi level rises through the gap, the defect's charge goes from +1 to 0. (+1/0) isn't settled: at a charge of 0, the study in r²SCAN, with self-interaction taken out, traps its electron, and the hybrid binds it less than that study does, and by under 0.6 eV if at all, on a structure from that study. Whatever that state's energy, the charges +1 and −1 cross 1.77 eV above the valence-band top and 0.07 eV below the conduction-band bottom, so the donor level is at least that deep. It isn't known whether the defect can turn negative.", "Counting from the valence-band top, the study from r²SCAN's energies, in the same gap, has (+1/0) at 1.40 eV. That study's energy at a charge of 0 isn't plain r²SCAN's, whose self-interaction tends to spread a carrier. The trapped electron's energy is taken from its orbital, as calculated in the same structure without that carrier. Not all of that study's levels are settled.", "At a charge of +1, it has 4 S at 2.43 Å, where In had 4 S at 2.48 Å.", "With self-interaction taken out, the study in r²SCAN traps an electron 0.43 eV from the conduction-band bottom, at a charge of 0. Methods can differ by half an eV or more on such a carrier, even on one structure.", "These further numbers aren't settled. A state at a charge of 0 isn't counted, since a carrier is bound less than in r²SCAN with its self-interaction taken out. If it is counted, then by HSE06's own states, at +1, 0 and −1, (+1/0) lies 0.14 eV below the conduction-band bottom.", "No starting structure put a second electron into the first one's distortion, so a state with two may lie lower than any here, which would deepen its level or add one."]}, "run_times": {"this_property": ["Our DFT code, r²SCAN single point (8 atoms, 4×4×4 k-mesh): 6 s on 4 vCPUs (AMD EPYC).", "Our DFT code, HSE06 single point (8 atoms, 75 k-points): 30 s on 16 vCPUs (AMD EPYC).", "Our DFT code, r²SCAN single point with band energies (8 atoms, 5×5×5 k-mesh, bands at 4 k-points): 7 s on 4 vCPUs (AMD EPYC).", "Our DFT code, r²SCAN DFPT Γ-point phonons, permittivity and Born charges with their ground state (8 atoms, 128 k-points, 9×9×9 k-mesh for the density and further k-points of its own for the field's response): 80 s on 16 vCPUs (AMD EPYC).", "pydefect, finite-size charge corrections, 16 runs: 2 to 4 s each on 4 vCPUs, summing to 45 s.", "Its runs, timed or not, include those on the perfect crystal, and the semilocal search for the defect's structures."]}}